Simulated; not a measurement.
{"formula": "NaAg2YCl6", "space_group": "R3", "property": "relaxed structure and formation energy", "method": {"name": "r²SCAN+rVV10", "program": "dft"}, "notes": ["A learned potential took the relaxation's first steps, and DFT finished it. No distortion of lower symmetry was looked for, except any that an order of spins or orbitals brings, so the crystal may be unstable against one.", "The hull is built from a list of measured and predicted phases of these elements, in the same method. Most of those were relaxed by a learned potential and then loosely by DFT, which in a few left the potential's cell as it was.", "In our tests the cohesive energies of 22 transition metals missed by 0.4 eV per atom on average, and a compound carries its elements' errors in proportion.", "A label such as Ag1 counts that element's sites, in the structure's order.", "The formation energy is relative to bcc Na, fcc Ag, hcp Y (ferromagnetic in r²SCAN+rVV10, unlike the real metal; the moments lower that metal by about 40 meV per Y atom) and Cl₂ molecules.", "Our list of phases has no other structure of this formula, so none was compared.", "r²SCAN+rVV10 puts Cu's and Ag's filled d levels too high, so such a compound's gap is typically 1 to 2 eV too narrow, and can close."], "values": {"formation_energy_eV_per_atom": -1.765, "energy_above_hull_meV_per_atom": 16, "cohesive_energy_eV_per_atom": 3.73, "band_gap_eV": 3.33, "gap_is_direct": true, "least_direct_gap_eV": 3.33, "density_g_per_cm3": 3.63, "volume_Å3_per_atom": 24.7, "magnetic_order": "none", "dimensions_of_bonding": 3, "is_polar": true, "nearest_neighbours_Å": {"Y–Cl": 2.63, "Ag–Cl": 2.65, "Na–Cl": 2.71}, "neighbours": {"Na": "6 Cl (3 at 2.71 and 3 at 2.79 Å) [NaCl₆ octahedron, angles 85 to 97°]", "Ag1": "6 Cl (3 at 2.65 and 3 at 2.88 Å) [AgCl₆ octahedron, angles 82 to 102°]", "Ag2": "6 Cl (3 at 2.65 and 3 at 2.89 Å) [AgCl₆ octahedron, angles 77 to 104°]", "Y": "6 Cl (3 at 2.63 and 3 at 2.65 Å) [YCl₆ octahedron, angles 86 to 94°]", "Cl1": "1 Y at 2.65 Å, 2 Ag at 2.65 and 2.89 Å and 1 Na at 2.71 Å", "Cl2": "1 Y at 2.63 Å, 2 Ag at 2.65 and 2.88 Å and 1 Na at 2.79 Å"}, "shortest_distances_of_other_pairs_Å": {"Ag–Y": 3.64, "Na–Ag": 3.64}, "lowest_mixture_of_other_formulas": [{"formula": "NaYCl4", "space_group": "P-1", "share_of_atoms": 0.6, "formation_energy_eV_per_atom": -2.521, "structure_is_from": "the Materials Project"}, {"formula": "AgCl", "space_group": "Fm-3m", "share_of_atoms": 0.4, "formation_energy_eV_per_atom": -0.673, "structure_is_from": "the Materials Project"}], "energy_above_that_mixture_meV_per_atom": 16}, "structure": {"cell": {"a": 6.804, "c": 18.484}, "sites": [["Na", "3a", 0, 0, 0], ["Ag", "3a", 0, 0, 0.1971], ["Ag", "3a", 0, 0, 0.7015], ["Y", "3a", 0, 0, 0.5044], ["Cl", "9b", 0.0035, 0.696, 0.5933], ["Cl", "9b", 0.005, 0.3568, 0.7615]], "relaxed_in": "r²SCAN+rVV10", "before_relaxation": {"source": "a calculated one from the Alexandria database", "space_group": "R3", "cell": {"a": 6.931, "c": 18.91}, "sites": [["Na", "3a", 0, 0, 0], ["Ag", "3a", 0, 0, 0.1992], ["Ag", "3a", 0, 0, 0.7028], ["Y", "3a", 0, 0, 0.5047], ["Cl", "9b", 0.0007, 0.6992, 0.5929], ["Cl", "9b", 0.0018, 0.3545, 0.7632]]}}, "notes_on_the_results": {"notes": ["Through its 6 Cl, Na shares a face with 1 Ag, edges with 3 Ag, and corners with 3 Ag and 6 Y. Through its 6 Cl, Ag1 shares a face with 1 Na, edges with 3 Y, and corners with 3 Na and 6 Ag (Ag–Cl–Ag 126 to 131°). Through its 6 Cl, Ag2 shares a face with 1 Y, edges with 3 Na, and corners with 6 Ag (Ag–Cl–Ag 126 to 131°) and 3 Y. Through its 6 Cl, Y shares a face with 1 Ag, edges with 3 Ag, and corners with 6 Na and 3 Ag.", "No moments survive from a start with parallel spins.", "The band gap is direct, at Γ. The valence bands are as high at the zone-boundary point k = (0, 0.5, 1), to within 0.01 eV. Here k is in the reciprocal axes of the conventional cell."], "on_the_method": {"known_error": "On compounds with a large volume per atom in our tests, it missed measured formation enthalpies by 0.06 eV per atom and volumes by 1.7% on average. Its competing phases and elements may have used any of our builds. Put on one zero, their energies agreed within 0.13 meV per atom in nine of ten, but about one magnetic run in fifty ended in another state."}}, "run_times": {"relaxation_and_ground_state": ["The learned potential PET-MAD, first guess at the structure, which DFT may not use (10 atoms): 13 s on 4 vCPUs (AMD EPYC).", "r²SCAN+rVV10 single point, 2 runs (10 atoms): 11 s (196 k-points) and 12 s (50 k-points, spin-polarised) on 4 vCPUs (AMD EPYC).", "r²SCAN+rVV10 relaxation (10 atoms, 50 k-points, 6 steps): 6 s on 16 vCPUs (AMD EPYC).", "r²SCAN+rVV10 single point with band energies, 2 runs (10 atoms, 50 k-points): 8 s (bands at 10 k-points) and 10 s (bands at 41 k-points) on 4 vCPUs (AMD EPYC).", "Together these used 5.2 vCPU-minutes."]}}